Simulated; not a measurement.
{"formula": "MgGeAs2", "space_group": "I-42d", "property": "refractive index and optical absorption", "method": {"name": "r²SCAN by independent particles, moved to HSE06's gap, without excitons, local fields, phonons or spin–orbit coupling", "program": "dft", "known_error": "In our tests on 54 crystals with direct gaps over 1.2 eV, it missed the refractive index measured below the gap by 3% on average, while Abbe numbers were about a quarter too high, and absorption near the edge was often only half the measured."}, "notes": ["The onsets share the error of HSE06's gap. In our tests on 150 semiconductors to which it gave 1 to 4 eV, HSE06 missed the measured gap by 0.3 eV on average, and was up to about 1 eV too narrow in ionic ones.", "The remaining notes are on the crystal's structure and ground state.", "The gap in r²SCAN is typically 20 to 30% too narrow, by our tests."], "caution": "Some of these results are doubtful; see the notes after them.", "structure": {"cell": {"a": 5.963, "c": 11.097}, "sites": [["Mg", "4a", 0, 0, 0], ["Ge", "4b", 0, 0, 0.5], ["As", "8d", 0.2753, 0.25, 0.125]], "relaxed_in": "r²SCAN", "starting_structure": "a calculated one from the Materials Project"}, "values": {"refractive_index_at_long_wavelengths": 3.13, "electronic_permittivity": 9.77, "refractive_index_at_589_nm": 3.9, "refractive_index_at_589_nm_by_polarisation": {"across c": 3.84, "along c": 4.02}, "birefringence_at_long_wavelengths": 0.071, "birefringence_at_589_nm": 0.185, "abbe_number": null, "onset_of_direct_absorption_at_1_per_μm_eV": 1.71, "onset_above_band_gap_eV": 0.19, "onset_of_direct_absorption_at_10_per_μm_eV": 2.31, "direct_absorption_at_589_nm_per_μm": 4.4, "efficiency_of_an_ideal_solar_cell_0.5_μm_thick_by_direct_absorption_percent": 26.5}, "ground_state": {"method": "r²SCAN", "program": "dft", "energy_above_hull_meV_per_atom": 8, "magnetic_order": "none"}, "notes_on_the_results": {"notes": ["Every transition is moved up by 0.30 eV, which makes the least direct gap 1.51 eV, as in HSE06. That is also its band gap.", "The transition across r²SCAN's least direct gap, at Γ, is allowed: its Kane energy 2|p|²/m is 4.3 eV, as a mean over polarisations (0.00 across c and 13 along c).", "Some polarisation reaches 1 per μm at 1.55 eV, and at 1.76 eV all of them do, a spread of 0.22 eV. By axis, it is first reached at 1.76 eV across c and 1.55 eV along c.", "Up to 9 eV, the mean ε₂, smoothed, has peaks of 12 at 2.6 eV and 15 at 4.7 eV.", "Light of 589 nm lies above the direct gap, so the index there is the real part of a complex one, which we haven't tested and which can change fast with the wavelength. The mean index rises by 0.4258 from 656 to 486 nm, for an Abbe number of 6.8, which doesn't count, since the crystal absorbs at or near those wavelengths.", "Sunlight (AM1.5G) offers 28.6 mA/cm² above the band gap of 1.51 eV, of which a film 500 nm thick on a mirror, with no reflection at its front, absorbs 23.8. With only the radiative loss of a perfect absorber with that gap, a film's efficiency would be 26.5%.", "Spin–orbit coupling, which is left out, narrows the band gap by 0.05 eV, and may move the onsets by as much."]}, "run_times": {"this_property": ["HSE06 single point with band energies (8 atoms, 75 k-points, bands at 4 k-points): 38 s on 16 vCPUs (AMD EPYC).", "r²SCAN single point with independent-particle optics, 2 runs (8 atoms, 5×5×5 k-mesh): 11 s (1 k-point for the optics, 13 empty bands) and 1.8 min (37 empty bands) on 4 vCPUs.", "Together these used 18 vCPU-minutes."]}}